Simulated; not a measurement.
{"formula": "ScAl7N8", "space_group": "Cm", "property": "core-level binding energy in X-ray photoemission", "of": {"line": "Sc 2p3/2"}, "method": {"name": "HSE06 without the valence electrons' spin–orbit coupling, with a core electron taken out of one atom in a supercell of 64 atoms, and the valence electrons relaxed (ΔSCF)", "program": "dft", "known_error": "In our tests without moments, this calculation in HSE06 missed 25 measured lines of B to Ti by 0.45 eV on average, mostly on the low side."}, "notes": ["The hole leaves the supercell charged. The DFT code adds 0.52 eV for its periodic images, with the electrons' permittivity of 4.5 to 4.6 that it gives in r²SCAN.", "Counted from the valence band's top, an energy tells as much of that top as of the atom's charge, and a spectrum that is counted from the Fermi level would lie higher.", "The energies are the calculation's own, with no measured line to set their scale. In the supercell, the DFT code's search for a lower state of the electrons was off. Satellites, vibrations and surfaces are left out.", "The remaining notes are on the crystal's structure and ground state.", "The gap in r²SCAN is typically 20 to 30% too narrow, by our tests."], "structure": {"cell": {"a": 10.037, "b": 6.321, "c": 7.426, "beta": 132.42}, "sites": [["Sc", "2a", 0, 0, 0], ["Al", "2a", 0.0914, 0, 0.6677], ["Al", "2a", 0.5068, 0, 0.0055], ["Al", "2a", 0.5827, 0, 0.6645], ["Al", "4b", 0.2544, 0.253, 0.5017], ["Al", "4b", 0.3413, 0.2476, 0.1728], ["N", "2a", 0.2063, 0, 1.0004], ["N", "2a", 0.2828, 0, 0.6683], ["N", "2a", 0.7004, 0, 0.0034], ["N", "2a", 0.762, 0, 0.6476], ["N", "4b", 0.0329, 0.2643, 0.1804], ["N", "4b", 0.4455, 0.2523, 0.5033]], "relaxed_in": "r²SCAN", "starting_structure": "an ordered model of a disordered alloy, made by putting other elements into a structure from the Materials Project or the Crystallography Open Database and relaxing it with the learned potential PET-OMat"}, "values": {"binding_energy_from_the_valence_band_top_eV": 396.57, "counted_from": "the valence band's top"}, "ground_state": {"method": "r²SCAN", "program": "dft", "energy_above_hull_meV_per_atom": 84, "magnetic_order": "none"}, "notes_on_the_results": {"notes": ["The same calculation in plain r²SCAN gives 399.49 eV. Part of that difference is the core's own, and alike in all of the element's crystals."]}, "run_times": {"this_property": ["HSE06 single point (16 atoms, 32 k-points): 19 s on 16 vCPUs (AMD EPYC).", "r²SCAN DFPT permittivity and Born charges with their ground state (16 atoms, 63 k-points, further k-points of its own for the field's response): 11 s on 16 vCPUs (AMD EPYC).", "pydefect, image-charge correction: 1 s on 4 vCPUs (Intel Xeon).", "HSE06 ΔSCF core-level binding energy from a ground state and a spin-polarised core-hole run (64 atoms, 8 k-points): 9.8 min on 16 vCPUs (AMD EPYC).", "r²SCAN single point (16 atoms, 32 k-points): 7 s on 4 vCPUs (AMD EPYC).", "r²SCAN ΔSCF core-level binding energy from a ground state and a spin-polarised core-hole run (64 atoms, 8 k-points): 49 s on 16 vCPUs (AMD EPYC).", "Together these used 3.0 vCPU-hours."]}}